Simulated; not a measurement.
{"formula": "GeO2", "space_group": "P1", "property": "relaxed structure and formation energy", "method": {"name": "r²SCAN", "program": "dft", "known_error": "On oxides and halides in our tests, it missed measured formation enthalpies by 0.07 eV per atom and volumes by 1% on average. Its competing phases and elements may have used any of our builds. Put on one zero, their energies agreed within 0.13 meV per atom in nine of ten, but about one magnetic run in fifty ended in another state."}, "notes": ["The hull is built from a list of measured and predicted phases of these elements, in the same method. Most of those were relaxed by a learned potential and then loosely by DFT, which in a few left the potential's cell as it was.", "A label such as Ge1 counts that element's sites, in the structure's order.", "The formation energy is relative to diamond Ge and O₂ molecules.", "The gap in r²SCAN is typically 20 to 30% too narrow, by our tests."], "caution": "Some of these results are doubtful; see the notes after them.", "structure": {"cell": {"a": 5.34, "b": 5.547, "c": 7.365, "alpha": 71.56, "beta": 73.22, "gamma": 84.91}, "sites": [["Ge", "1a", 0, 0, 0], ["Ge", "1a", 0.0706, 0.9195, 0.4521], ["Ge", "1a", 0.4875, -0.0197, 0.6488], ["Ge", "1a", 0.7996, 0.558, 0.8516], ["O", "1a", 0.036, 0.6117, 0.6213], ["O", "1a", 0.0895, 0.9037, 0.2198], ["O", "1a", 0.2777, 0.1312, 0.8077], ["O", "1a", 0.3721, 0.0295, 0.4407], ["O", "1a", 0.5019, 0.6622, 0.7961], ["O", "1a", 0.7657, 0.2407, 0.9926], ["O", "1a", 0.8086, 0.1023, 0.551], ["O", "1a", 0.8689, 0.7275, -0.0047]], "relaxed_in": "r²SCAN", "before_relaxation": {"source": "a calculated one from the Open Quantum Materials Database", "space_group": "P1", "cell": {"a": 5.166, "b": 5.262, "c": 7.285, "alpha": 70.01, "beta": 70.31, "gamma": 86.52}, "sites": [["Ge", "1a", 0, 0, 0], ["Ge", "1a", 0.1224, 0.9729, 0.4268], ["Ge", "1a", 0.5247, 0.0377, 0.6261], ["Ge", "1a", 0.7961, 0.564, 0.8548], ["O", "1a", 0.0653, 0.6469, 0.615], ["O", "1a", 0.1295, 0.9301, 0.2015], ["O", "1a", 0.276, 0.1873, 0.7791], ["O", "1a", 0.4513, 0.0852, 0.3972], ["O", "1a", 0.4996, 0.6979, 0.7983], ["O", "1a", 0.7282, 0.2152, 0.9815], ["O", "1a", 0.866, 0.1799, 0.5267], ["O", "1a", 0.8739, 0.6809, 0.0314]]}}, "values": {"formation_energy_eV_per_atom": -1.686, "energy_above_hull_meV_per_atom": 132, "cohesive_energy_eV_per_atom": 4.87, "band_gap_eV": 4.07, "gap_is_direct": true, "least_direct_gap_eV": 4.07, "density_g_per_cm3": 3.51, "volume_Å3_per_atom": 16.51, "magnetic_order": "none", "dimensions_of_bonding": 3, "is_polar": true, "nearest_neighbours_Å": {"Ge–O": 1.71}, "neighbours": {"Ge1, Ge2, Ge3 and Ge4": "4 O at 1.71 to 1.77 Å [GeO₄ tetrahedron, angles 104 to 117°]", "O1, O3, O4, O5, O6 and O7": "2 Ge at 1.73 to 1.77 Å (117 to 129° apart)", "O2 and O8": "2 Ge at 1.71 to 1.75 Å (147 to 152° apart)"}, "shortest_distances_of_other_pairs_Å": {"Ge–Ge": 3.0}, "lowest_mixture_of_other_formulas": [{"formula": "Ge7O16", "space_group": "P-43m", "share_of_atoms": 0.697, "formation_energy_eV_per_atom": -1.255, "structure_is_from": "the Materials Project"}, {"formula": "Ge2O3", "space_group": "R-3", "share_of_atoms": 0.303, "formation_energy_eV_per_atom": -1.557, "structure_is_from": "OQMD"}], "energy_above_that_mixture_meV_per_atom": -340}, "measured": ["Measured on GeO2 (rutile, P42/mnm): band gap 4.68 eV.", "Measured on GeO2 (rutile, P42/mnm): band gap 4.6 eV (single crystal, spectroscopic ellipsometry).", "Measured on GeO2 (rutile, P42/mnm): band gap 4.68 eV (10 K, optical absorption).", "Measured on GeO2 (phase not stated): cohesive energy 5.01 eV per atom (heats of formation).", "Measured on GeO2 (tetragonal, P42/mnm): density 6.239 g/cm³ (298 K).", "Measured on GeO2 (phase not stated): density 4.228 g/cm³ (298 K).", "Measured on GeO2 (phase not stated): density 4.25 g/cm³.", "Measured on GeO2 (amorphous): formation enthalpy -128.3 kcal/mol (298 K, glass).", "Measured on GeO2 (phase not stated): formation enthalpy -538 kJ/mol (298 K).", "Measured on GeO2 (P42/mnm): volume 9.26 Å³/atom (diffraction).", "Measured on GeO2 (P42/mnm): volume 9.22 Å³/atom (diffraction)."], "notes_on_the_results": {"notes": ["DFT reaches this structure both by itself and after a learned potential has taken the relaxation's first steps. No distortion of lower symmetry was looked for, except any that an order of spins or orbitals brings, so the crystal may be unstable against one.", "The crystal's relaxation moved far from the starting structure.", "Through its 4 O, each Ge shares corners with 4 Ge (Ge–O–Ge 117 to 152°).", "The crystal lies 132 meV per atom above another structure of this formula, one from the Materials Project in space group P4_2/mnm. That structure has a formation energy of −1.818 eV per atom and 9.3 Å³ per atom, and is listed with 6 atoms in its primitive cell. On its own mesh of k-points, that structure's gap is 2.5 eV in r²SCAN.", "No moments survive from a start with parallel spins.", "The band gap is direct, at Γ."]}, "run_times": {"relaxation_and_ground_state": ["The learned potential PET-MAD, first guess at the structure, which DFT may not use (12 atoms): 18 s on 4 vCPUs (Intel Xeon).", "r²SCAN single point, 2 runs (12 atoms, spin-polarised): 31 s (48 k-points) and 35 s (72 k-points) on 4 vCPUs (Intel Xeon).", "r²SCAN single point (12 atoms, 216 k-points): 23 s on 16 vCPUs (Intel Xeon).", "r²SCAN relaxation, 3 runs (12 atoms): from 6 s (36 k-points, 2 steps) to 12 s (45 k-points, 6 steps) on 16 vCPUs (Intel Xeon), summing to 27 s.", "r²SCAN single point with band energies (12 atoms, 48 k-points, bands at 189 k-points): 19 s on 16 vCPUs (Intel Xeon).", "r²SCAN single point with band energies (12 atoms, 48 k-points, bands at 7 k-points): 14 s on 4 vCPUs (Intel Xeon).", "Together these used 25 vCPU-minutes."]}}